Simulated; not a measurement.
{"formula": "Mg3Ag5Sn", "space_group": "P6_3/mcm", "property": "electric field gradients and quadrupole couplings", "method": {"name": "r²SCAN", "program": "dft", "known_error": "In our tests on 74 crystals, 83 quadrupole couplings of various elements lay typically 10% from the measured ones, and within 25% four times in five, though small ones can be far off."}, "notes": ["The gradients are for atoms at rest. Vzz is the tensor's principal value of largest size. A coupling is the size of eQVzz/h, for the isotope's tabulated quadrupole moment Q (Stone, IAEA, INDC(NDS)-0833, 2021). A site's number counts its element's sites in the structure's order.", "Spin–orbit coupling is left out, which can move the gradients at and beside Sn. In our tests it moved some heavy elements' by next to nothing, and Bi's in Bi₂Se₃ by over half."], "caution": "Some of these results are doubtful; see the notes after them.", "values": {"sites": {"Mg": {"Vzz_1e21_V_per_m2": -0.78, "asymmetry": 0.73, "Vzz_axis": "at right angles to c", "isotope": "25Mg", "quadrupole_coupling_size_MHz": 3.75, "highest_NQR_line_MHz": 1.04}, "Ag1": {"Vzz_1e21_V_per_m2": -4.92, "asymmetry": 0.0}, "Ag2": {"Vzz_1e21_V_per_m2": -2.84, "asymmetry": 0.6}, "Sn": {"Vzz_1e21_V_per_m2": null}}}, "structure": {"cell": {"a": 8.19, "c": 5.789}, "sites": [["Mg", "6g", 0.3539, 0, 0.25], ["Ag", "4d", "1/3", "2/3", 0], ["Ag", "6g", 0.6754, 0, 0.25], ["Sn", "2b", 0, 0, 0]], "relaxed_in": "r²SCAN", "starting_structure": "a calculated one from the Alexandria database"}, "ground_state": {"method": "r²SCAN", "program": "dft", "energy_above_hull_meV_per_atom": 77, "magnetic_order": "none"}, "notes_on_the_results": {"notes": ["In 10²¹ V/m², Vzz comes out as +3.19 (asymmetry 0.00) at Sn. That isn't given as a value, since it changes much with the k-points.", "At Ag1 and Ag2, a coarser mesh of k-points may change the gradient by up to a quarter, or by 0.04 × 10²¹ V/m² where it is small."]}, "run_times": {"this_property": ["r²SCAN single point with electric field gradients (18 atoms, 704 k-points): 26 s on 16 vCPUs (Intel Xeon).", "r²SCAN single point with electric field gradients (18 atoms, 324 k-points): 54 s on 4 vCPUs (Intel Xeon).", "Together these used 11 vCPU-minutes."]}}